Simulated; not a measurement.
{"material": "amorphous Zn₀.₈Tm₀.₂O₀.₉₄N₀.₁ on GaN", "family": "amorphous insulators on GaN and silicon carbide", "design": {"channel": "GaN", "host": "Zn", "guest": "Tm", "share": 0.2, "nitrogen": 0.1}, "what": "one cell of amorphous Zn₀.₈Tm₀.₂O₀.₉₄N₀.₁", "formula": "Tm13Zn52N7O61", "method": "Quenched from the melt with the learned potential PET-MAD, which also gave the vibrations, and relaxed with its cell in r²SCAN (our DFT code). The gap with vibrations is from one snapshot, so its difference from the gap at rest is noisy. A gap is at Γ. It passes over one filled level for every 20 anions, and up to as many empty ones that are spread over fewer than ten atoms. The optical permittivity is from r²SCAN in VASP.", "check_against_measurements": {"summary": "Barriers for holes were compared with 18 photoemission values from three groups, mostly of simple oxides on GaN. A change of insulator within one group's values was 0.63 eV off, against 1.03 eV for predicting no change, but among the metal oxides alone it was hardly better than predicting no change. Barriers for electrons failed the same check (1.6 eV off, no better than no change), and oxynitrides, the interface's own dipole and the other properties are unchecked.", "properties": {"barrier for holes": {"bar": "missed, with an error in a change of 0.63 eV, where 0.5 was allowed and predicting no change gives 1.03", "least_change_taken_as_resolved": "0.65 eV"}}, "failed": {"barrier for electrons": "an error in a change of 1.63 eV, against a bar of 0.50 and 1.60 for predicting no change"}}, "known_limit": "Against 12 measured cases on GaN and SiC, ten of this method's conduction edges were within about 0.8 eV, as often high as low. MgO's was about 3 eV too low, and that of an oxide of Al and Ti 1.5 eV too high. So a change in the barrier for electrons between insulators was no better than predicting none. Where our DFT code holds a lanthanide's 4f shell in the core, it uses pslibrary's PAW files with an added f projector. That projector was set by agreement with VASP, so a repeat in VASP isn't wholly independent.", "caveats": ["The learned potential treated Tm as Lu. DFT has Tm with its 4f shell in the core, so the edges leave out any 4f levels.", "By our own rule, a cell is partly crystallised if its cations' strongest Bragg peak is over half a perfect crystal's. Glassy ones have 0.15 to 0.4 of it, and some lie between.", "The hybrid's gaps of these glasses can miss those of real films by about 2 eV either way. Silica's is 9.9 eV against a measured 8.9 (Afanas'ev and Stesmans, 2000), and MgO's barriers on GaN are 2.3 eV for holes and 0.1 for electrons, against a measured 1.2 and 2.8 (Supardan and colleagues, 2019)."], "quench_ps": 15.0, "partly_crystallised": false, "density_g_cm3": 6.356, "optical_permittivity_zz": 4.378, "gap_ev": {"r2scan": 1.504, "hse06": 2.511, "dielectric_dependent_pbe0": 3.047, "dielectric_dependent_pbe0_with_vibrations": 2.894}, "cations": {"Tm": {"anions_around": 5.923, "median_bond_angstrom": 2.238}, "Zn": {"anions_around": 3.769, "median_bond_angstrom": 1.981}}, "largest_force_left_ev_angstrom": 0.032, "structure_from_learned_potential": {"lattice_angstrom": [[12.033, 0.0, 0.0], [0.0, 12.033, 0.0], [0.0, 0.0, 12.033]], "sites_fractional": [["Zn", 0.4672, 0.2305, 0.3877], ["Tm", 0.8911, 0.2969, 0.0792], ["Zn", 0.8115, 0.1601, 0.3375], ["Zn", 0.0695, 0.0761, 0.955], ["O", 0.4841, 0.324, 0.1312], ["O", 0.0441, 0.1843, 0.0763], ["O", 0.0965, 0.6689, 0.0806], ["O", 0.7514, 0.7395, 0.4026], ["Zn", 0.4634, 0.1571, 0.1098], ["O", 0.5023, 0.3352, 0.6289], ["Zn", 0.8579, 0.6783, 0.5161], ["O", 0.4632, 0.0987, 0.291], ["O", 0.2747, 0.5189, 0.0985], ["Zn", 0.4262, 0.036, 0.6955], ["O", 0.927, 0.8351, 0.5264], ["O", 0.7899, 0.0765, 0.8983], ["Zn", 0.9591, 0.0983, 0.5419], ["Zn", 0.9274, 0.9158, 0.1333], ["Tm", 0.0511, 0.3393, 0.8577], ["O", 0.8226, 0.2843, 0.4471], ["O", 0.1465, 0.8953, 0.6725], ["O", 0.8805, 0.5431, 0.4139], ["Zn", 0.5515, 0.0278, 0.8955], ["O", 0.6643, 0.8146, 0.8525], ["O", 0.6021, 0.1644, 0.4987], ["Zn", 0.5899, 0.8713, 0.7086], ["O", 0.3472, 0.6702, 0.7683], ["O", 0.1067, 0.1276, 0.5718], ["Tm", 0.8205, 0.907, 0.9069], ["Zn", 0.673, 0.0952, 0.6283], ["Tm", 0.1044, 0.4786, 0.1685], ["Zn", 0.5332, 0.8013, 0.9407], ["O", 0.8721, 0.6267, 0.1772], ["Zn", 0.1307, 0.3968, 0.5937], ["Zn", 0.1433, 0.0608, 0.7121], ["O", 0.5945, 0.5573, 0.7837], ["Zn", 0.2141, 0.2205, 0.0805], ["Zn", 0.3638, 0.8138, 0.3742], ["Zn", 0.7988, 0.7325, 0.0792], ["Zn", 0.2722, 0.1683, 0.8564], ["O", 0.0155, 0.6154, 0.5965], ["O", 0.9265, 0.0593, 0.3944], ["Zn", 0.8147, 0.9112, 0.6251], ["Zn", 0.4113, 0.471, 0.5302], ["Zn", 0.9256, 0.3894, 0.3816], ["O", 0.1007, 0.7342, 0.8321], ["O", 0.3002, 0.7218, 0.4922], ["Zn", 0.6368, 0.5926, 0.6276], ["O", 0.8977, 0.8928, 0.7499], ["Zn", 0.2495, 0.8845, 0.5543], ["O", 0.3226, 0.2413, 0.4579], ["O", 0.0011, 0.369, 0.679], ["O", 0.1532, 0.4985, 0.852], ["Zn", 0.08, 0.8137, 0.9751], ["O", 0.8383, 0.1345, 0.6443], ["Zn", 0.2786, 0.4436, 0.9521], ["Zn", 0.6842, 0.1873, 0.9371], ["Zn", 0.7677, 0.6076, 0.312], ["Zn", 0.6469, 0.3049, 0.2039], ["Zn", 0.0563, 0.986, 0.3156], ["O", 0.5634, 0.743, 0.6182], ["Zn", 0.2429, 0.3645, 0.3816], ["O", 0.2415, 0.8281, 0.991], ["N", 0.364, 0.4802, 0.3544], ["O", 0.6814, 0.636, 0.012], ["O", 0.7022, 0.9424, 0.5256], ["Zn", 0.2554, 0.5393, 0.7374], ["O", 0.015, 0.4345, 0.0213], ["Zn", 0.4601, 0.601, 0.868], ["N", 0.9813, 0.8596, 0.2667], ["Zn", 0.0757, 0.2264, 0.2407], ["Zn", 0.7778, 0.3849, 0.8205], ["O", 0.3145, 0.1471, 0.7048], ["O", 0.6352, 0.3217, 0.8663], ["Zn", 0.9023, 0.5155, 0.671], ["O", 0.8778, 0.5179, 0.8364], ["Tm", 0.3114, 0.0131, 0.2534], ["O", 0.5832, 0.3357, 0.3485], ["Zn", 0.346, 0.2832, 0.6257], ["O", 0.4293, 0.914, 0.8985], ["O", 0.7882, 0.6493, 0.6598], ["N", 0.3143, 0.0991, 0.0928], ["N", 0.5783, 0.0278, 0.7373], ["O", 0.5095, 0.86, 0.3919], ["O", 0.7761, 0.1959, 0.1867], ["O", 0.2796, 0.9677, 0.4278], ["Zn", 0.315, 0.9747, 0.9991], ["O", 0.3717, 0.8855, 0.665], ["Zn", 0.0451, 0.5661, 0.4462], ["O", 0.885, 0.7294, 0.9357], ["Zn", 0.0147, 0.7095, 0.2232], ["Tm", 0.6486, 0.3418, 0.5202], ["Zn", 0.8792, 0.2925, 0.6033], ["O", 0.9889, 0.9421, 0.9899], ["O", 0.7203, 0.0081, 0.2956], ["O", 0.7738, 0.8934, 0.0871], ["Tm", 0.2647, 0.8367, 0.8092], ["O", 0.2187, 0.2925, 0.9328], ["O", 0.4485, 0.6879, 0.018], ["O", 0.9755, 0.3521, 0.2339], ["O", 0.5681, 0.5147, 0.5064], ["O", 0.3109, 0.8316, 0.2256], ["Zn", 0.5549, 0.6375, 0.1227], ["Zn", 0.7423, 0.5234, 0.121], ["Tm", 0.7457, 0.6465, 0.8425], ["O", 0.0514, 0.1578, 0.8129], ["Zn", 0.404, 0.7264, 0.6214], ["O", 0.8816, 0.2861, 0.8966], ["Tm", 0.8385, 0.8951, 0.3801], ["Tm", 0.5832, 0.0168, 0.3974], ["Tm", 0.2815, 0.706, 0.1049], ["O", 0.7649, 0.3979, 0.6539], ["O", 0.2097, 0.3319, 0.21], ["N", 0.629, 0.5681, 0.2378], ["Zn", 0.2183, 0.1174, 0.4628], ["Tm", 0.0152, 0.5959, 0.9278], ["Zn", 0.2692, 0.6052, 0.3837], ["N", 0.2818, 0.4366, 0.6211], ["Zn", 0.5564, 0.3784, 0.9982], ["N", 0.5902, 0.0975, 0.0327], ["Zn", 0.5304, 0.4991, 0.338], ["Zn", 0.891, 0.1446, 0.8009], ["Zn", 0.617, 0.7806, 0.4718], ["O", 0.1559, 0.1045, 0.3029], ["Tm", 0.0159, 0.7807, 0.6798], ["Zn", 0.5303, 0.4009, 0.7682], ["O", 0.1212, 0.6079, 0.3082], ["O", 0.2102, 0.0164, 0.8691], ["Zn", 0.6971, 0.04, 0.1375], ["Zn", 0.3656, 0.4175, 0.1952], ["O", 0.7216, 0.377, 0.0733], ["O", 0.4336, 0.4449, 0.9036], ["O", 0.0913, 0.4016, 0.4366]]}, "structure_after_r2scan": {"lattice_angstrom": [[11.757, -0.014, -0.099], [-0.014, 12.145, -0.286], [-0.099, -0.286, 12.211]], "sites_fractional": [["Zn", 0.4628, 0.235, 0.3871], ["Tm", 0.8939, 0.2916, 0.0742], ["Zn", 0.821, 0.1516, 0.3363], ["Zn", 0.0743, 0.0771, 0.9537], ["O", 0.4834, 0.3211, 0.1266], ["O", 0.0467, 0.1868, 0.0729], ["O", 0.0991, 0.6652, 0.0827], ["O", 0.736, 0.739, 0.3988], ["Zn", 0.4597, 0.1556, 0.1067], ["O", 0.5057, 0.3451, 0.6239], ["Zn", 0.8393, 0.6733, 0.5101], ["O", 0.4568, 0.0995, 0.2964], ["O", 0.2821, 0.5199, 0.1032], ["Zn", 0.4273, 0.034, 0.6916], ["O", 0.9219, 0.8202, 0.5247], ["O", 0.8046, 0.087, 0.9187], ["Zn", 0.9529, 0.0944, 0.5495], ["Zn", 0.9418, 0.9247, 0.1372], ["Tm", 0.0573, 0.3375, 0.8556], ["O", 0.8309, 0.2794, 0.4487], ["O", 0.1321, 0.8822, 0.675], ["O", 0.87, 0.5411, 0.4107], ["Zn", 0.55, 0.0292, 0.8936], ["O", 0.6647, 0.8161, 0.861], ["O", 0.6018, 0.1677, 0.5035], ["Zn", 0.5959, 0.8684, 0.719], ["O", 0.3529, 0.6764, 0.7637], ["O", 0.1072, 0.1093, 0.5787], ["Tm", 0.8228, 0.9152, 0.9138], ["Zn", 0.6689, 0.0961, 0.6295], ["Tm", 0.1067, 0.4789, 0.1684], ["Zn", 0.5309, 0.806, 0.9461], ["O", 0.8703, 0.6285, 0.1776], ["Zn", 0.1279, 0.4217, 0.5916], ["Zn", 0.131, 0.0454, 0.7162], ["O", 0.5995, 0.5592, 0.7793], ["Zn", 0.2194, 0.2234, 0.0784], ["Zn", 0.3471, 0.8166, 0.3725], ["Zn", 0.8047, 0.7369, 0.0817], ["Zn", 0.2718, 0.1684, 0.8456], ["O", 0.0256, 0.5969, 0.5981], ["O", 0.928, 0.0487, 0.4038], ["Zn", 0.8139, 0.9072, 0.6215], ["Zn", 0.4165, 0.4715, 0.5316], ["Zn", 0.9235, 0.3856, 0.3767], ["O", 0.1004, 0.7247, 0.8284], ["O", 0.295, 0.7249, 0.4893], ["Zn", 0.6375, 0.5967, 0.6282], ["O", 0.8847, 0.8855, 0.7521], ["Zn", 0.2298, 0.8846, 0.5519], ["O", 0.3183, 0.243, 0.4601], ["O", 0.0102, 0.3675, 0.6822], ["O", 0.1621, 0.497, 0.8577], ["Zn", 0.0722, 0.8105, 0.9681], ["O", 0.836, 0.1403, 0.6502], ["Zn", 0.2871, 0.4429, 0.9567], ["Zn", 0.6824, 0.1907, 0.9404], ["Zn", 0.7603, 0.6072, 0.3052], ["Zn", 0.6478, 0.3031, 0.2024], ["Zn", 0.0727, 0.9732, 0.3439], ["O", 0.5652, 0.7458, 0.619], ["Zn", 0.2409, 0.3634, 0.3811], ["O", 0.2386, 0.8274, 0.9862], ["N", 0.3658, 0.4759, 0.3599], ["O", 0.6899, 0.6317, 0.0105], ["O", 0.7054, 0.947, 0.5198], ["Zn", 0.2545, 0.5454, 0.7416], ["O", 0.0171, 0.4333, 0.0193], ["Zn", 0.4635, 0.6038, 0.8619], ["N", 0.9857, 0.8604, 0.2666], ["Zn", 0.0759, 0.2275, 0.2368], ["Zn", 0.777, 0.3871, 0.8176], ["O", 0.3277, 0.1566, 0.7024], ["O", 0.635, 0.3183, 0.8629], ["Zn", 0.9031, 0.5124, 0.6707], ["O", 0.8785, 0.5215, 0.8352], ["Tm", 0.3036, 0.0155, 0.2516], ["O", 0.585, 0.3313, 0.3474], ["Zn", 0.3451, 0.2905, 0.627], ["O", 0.4284, 0.9123, 0.8946], ["O", 0.7974, 0.6541, 0.6624], ["N", 0.3083, 0.0944, 0.0962], ["N", 0.5838, 0.0247, 0.7387], ["O", 0.4915, 0.8751, 0.409], ["O", 0.7825, 0.1954, 0.1907], ["O", 0.2331, 0.9566, 0.418], ["Zn", 0.3125, 0.9739, 0.9959], ["O", 0.3583, 0.8908, 0.6597], ["Zn", 0.0378, 0.5682, 0.4411], ["O", 0.8952, 0.7358, 0.9413], ["Zn", 0.0204, 0.7119, 0.2235], ["Tm", 0.6538, 0.3425, 0.5175], ["Zn", 0.8875, 0.2917, 0.6034], ["O", 0.9955, 0.9471, 0.9936], ["O", 0.7212, 0.0074, 0.2943], ["O", 0.78, 0.8965, 0.0895], ["Tm", 0.2606, 0.8345, 0.8058], ["O", 0.2275, 0.2906, 0.9342], ["O", 0.4518, 0.6898, 0.0132], ["O", 0.9757, 0.3567, 0.2285], ["O", 0.5771, 0.5151, 0.503], ["O", 0.3129, 0.8328, 0.2218], ["Zn", 0.5559, 0.6292, 0.1134], ["Zn", 0.7505, 0.5197, 0.1128], ["Tm", 0.7496, 0.6514, 0.8446], ["O", 0.0528, 0.1551, 0.815], ["Zn", 0.4007, 0.7346, 0.6175], ["O", 0.8836, 0.2935, 0.8914], ["Tm", 0.8371, 0.8893, 0.376], ["Tm", 0.5828, 0.0226, 0.3978], ["Tm", 0.2827, 0.7083, 0.0984], ["O", 0.7712, 0.3998, 0.6532], ["O", 0.2126, 0.3338, 0.2088], ["N", 0.6234, 0.5552, 0.2261], ["Zn", 0.2095, 0.1248, 0.4643], ["Tm", 0.0205, 0.5914, 0.9311], ["Zn", 0.2695, 0.6003, 0.3876], ["N", 0.2864, 0.4445, 0.6228], ["Zn", 0.5575, 0.3777, 0.9986], ["N", 0.5912, 0.0982, 0.0327], ["Zn", 0.5351, 0.4971, 0.3388], ["Zn", 0.8856, 0.1494, 0.8041], ["Zn", 0.607, 0.793, 0.4754], ["O", 0.1504, 0.1115, 0.3049], ["Tm", 0.0015, 0.7635, 0.6818], ["Zn", 0.5315, 0.4009, 0.7679], ["O", 0.1179, 0.6074, 0.3105], ["O", 0.2149, 0.0161, 0.8619], ["Zn", 0.7011, 0.0428, 0.1381], ["Zn", 0.3697, 0.4174, 0.1987], ["O", 0.7208, 0.37, 0.0725], ["O", 0.4421, 0.4511, 0.904], ["O", 0.0883, 0.4037, 0.4353]]}, "run_times": ["r²SCAN and HSE06 on the channel's crystal in our DFT code (4 atoms): 11 s on 16 vCPUs (Intel Xeon).", "melt, quench and vibrations of the glass with PET-MAD, 6 runs (133 atoms): 1,304 to 1,911 s each on 4 vCPUs (Intel Xeon).", "r²SCAN relaxation of the glass in our DFT code, 6 runs (133 atoms): 238 to 992 s each on 16 vCPUs (AMD EPYC, Intel Xeon).", "levels of the glass in our DFT code, once with HSE06 and twice with dielectric-dependent PBE0, 6 runs (133 atoms): 801 to 1,155 s each on 16 vCPUs (Intel Xeon).", "melt and quench of the insulator on the channel with PET-MAD, 10 runs (310 atoms): 680 to 1,289 s each on 16 vCPUs (AMD EPYC, Intel Xeon).", "r²SCAN relaxation of the stack in our DFT code, 10 runs (400 atoms): 416 to 862 s each on 16 vCPUs (AMD EPYC, Intel Xeon)."]}